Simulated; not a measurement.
{"reaction": "SiF3(NEtMe) → SiHF3 + MeN=CHMe", "what": "β-Hydride elimination from NEtMe in (ethylmethylamino)trifluorosilane, in the gas", "ligands": {"NEtMe": "ethylmethylamido"}, "about": "Each species is calculated as one uncharged molecule in vacuum, in its lowest form found, whatever its form in a real solid, liquid or vapour. Molecules are chosen to fill series, and some have never been made.", "series": ["β-Hydride elimination from X in SiF3X, in the gas", "β-Hydride elimination from NEtMe in Si(NEtMe)Z3, in the gas"], "method": {"program": "The DFT code, in Gaussian basis sets, with all electrons and scalar relativity (X2C).", "structures": "Shapes, conformers and spins were searched with the learned potential OrbMol-v2. The lowest few of each spin were then relaxed in PBE0-D3(BJ), which also gave the harmonic vibrations. That used x2c-TZVPPall on C and H, and the energies' basis on other atoms.", "energies": "Single points on those structures, each with a search for lower electronic states, in x2c-TZVPPall (quadruple zeta from K on) with added diffuse functions, and with no counterpoise correction. Open shells are unrestricted, and so is a singlet where that lowers it. Each species has the spin that is lowest in ωB97M-V, which is the main method. ωB97M(2) is a double hybrid.", "CCSD(T)": "On restricted Hartree–Fock orbitals, in x2c-TZVPPall, plus MP2's change on going to x2c-QZVPPall with added diffuse functions. Hf to Hg instead have cc-pwCVTZ-PP and cc-pwCVQZ-PP, with core potentials. The valence is correlated, with any shells just under it, and the rest is frozen. It isn't extrapolated to a complete basis.", "thermal_terms": "An ideal gas at 1 bar, of rigid rotors with PBE0-D3(BJ)'s unscaled harmonic vibrations. The entropy of modes under about 100 cm⁻¹ is damped by Grimme's formula. Only one conformer counts, so entropies and free energies of floppy molecules are rough. All the methods share these terms, and the spin–orbit shift.", "charges_and_bond_orders": "Intrinsic charges and spin populations come from the DFT code's own form of intrinsic atomic orbitals, and bond orders are Wiberg–Mayer indices in similar orbitals.", "spin_orbit_coupling": "Only degenerate radicals' first-order lowering is counted, from their PBE0 orbitals, or for a free atom from the DFT code's built-in PBE atom."}, "check_against_measurements": "This kind of step is unchecked, as the check had no such case. On 16 measured enthalpies of reductive elimination (of H2, CH4, SiH4 or a halogen, mostly from groups 13 and 14), ωB97M-V is off by a mean of 11 kJ/mol (3.7%), and passes the marks that were set beforehand.", "check_of_the_search": "Of 139 random reactions that were searched again, with 2.5 times the effort and other random starts, 0 of 263 species and 2 of 32 saddles came out over 4 kJ/mol lower. The largest fall in a barrier was 41 kJ/mol (13%). The reaction enthalpies moved by a mean of 0.1 kJ/mol (0.04%). That leaves out 1 whose repeat hadn't ended.", "products_less_reactants": {"enthalpy_at_298_K_kJ_per_mol": {"ωB97M-V": 150.9, "PBE0-D3(BJ)": 156.0, "r²SCAN-D4": 149.5, "ωB97M(2)": 148.0, "CCSD(T)": 146.4}, "agreement": "The 5 values agree on its sign. They span 10 kJ/mol, or 6% of ωB97M-V's.", "its_parts_kJ_per_mol": {"ωB97M-V electronic energy": 168.1, "spin–orbit shift": 0.0, "PBE0-D3(BJ) zero-point energy": -18.3, "heating to 298 K": 1.1}, "PBE0-D3(BJ)_entropy_at_298_K_J_per_mol_K": 161, "ωB97M-V_Gibbs_energy_at_1_bar_kJ_per_mol": {"298 K": 103, "500 K": 68, "700 K": 34}, "D3(BJ)_dispersion's_part_of_PBE0's_value_kJ_per_mol": 12.9}, "barrier": {"path": "One step, in the reactant's spin, in which a hydrogen moves from the ligand's β carbon to the centre, through a four-membered ring. No other mechanism was searched, and one may be faster.", "search": "It's the lowest found in 16 tries with the learned potential OrbMol-v2, refined in PBE0-D3(BJ). Only the potential's own saddle, which lies close by, was followed downhill to both sides.", "check_against_measurements": "This reaction counts as unchecked, as the check had too few cases like it. A check on 9 measured activation energies (of β-hydride elimination from alkyls of B, Al and Ga, and of the decay of SiH4, Si2H6 and GeH4) missed its marks, as only 5 gave a saddle in PBE0. With ωB97M-V added for such saddles, 9 of the same cases give one, and ωB97M-V is off by a mean of 10 kJ/mol (6.3%), and most on Si2H6, whose saddle lies under its products. Its changes between like molecules are 83% off, and too few are clear for a verdict.", "from_the_separate_reactants_to_the_saddle_without_tunnelling": {"enthalpy_at_298_K_kJ_per_mol": {"ωB97M-V": 291.8, "PBE0-D3(BJ)": 285.0, "r²SCAN-D4": 274.2, "ωB97M(2)": 298.5, "CCSD(T)": 304.3}, "agreement": "The 5 values agree on its sign. They span 30 kJ/mol, or 10% of ωB97M-V's.", "its_parts_kJ_per_mol": {"ωB97M-V electronic energy": 307.6, "spin–orbit shift": 0.0, "PBE0-D3(BJ) zero-point energy": -15.1, "heating to 298 K": -0.7}, "PBE0-D3(BJ)_entropy_at_298_K_J_per_mol_K": -5, "ωB97M-V_Gibbs_energy_at_1_bar_kJ_per_mol": {"298 K": 293, "500 K": 294, "700 K": 295}, "D3(BJ)_dispersion's_part_of_PBE0's_value_kJ_per_mol": -0.9}, "saddle_in_PBE0-D3(BJ)": {"imaginary_wavenumber_cm⁻¹": 699, "breaking": [{"bond": "C–H", "length_Å": 1.847, "order": 0.23}, {"bond": "Si–N", "length_Å": 1.815, "order": 0.58}], "forming": [{"bond": "Si–H", "length_Å": 1.644, "order": 0.5}], "moving_hydrogen's_intrinsic_charge_e": -0.25, "centre's_intrinsic_charge_e": 1.82, "atoms_Å": "Si 0.000 0.000 0.000; F 0.833 1.248 0.562; F -0.454 0.731 -1.376; F 0.627 -1.285 -0.732; C -2.050 -1.995 2.335; C -1.464 -0.770 1.754; N -1.705 -0.331 0.528; C -2.633 -0.995 -0.366; H -3.024 -1.734 2.766; H -1.424 -2.358 3.149; H -2.199 -2.780 1.596; H -1.055 -0.061 2.462; H 0.350 -0.784 1.402; H -2.236 -1.945 -0.741; H -3.590 -1.174 0.124; H -2.791 -0.341 -1.220"}}, "rates": {"method": "Transition-state theory for this one path, with no tunnelling or recrossing. It's capped where the step or its reverse would outrun the collisions of hard spheres 5 Å across. It's the forward rate alone, in the high-pressure limit, so a small molecule at a reactor's pressure can be far slower, and a surface far faster. The rates aren't checked against measurements, and an error of 10 kJ/mol changes one 8-fold at 300 °C. The methods share their entropies, whose error can be tenfold too, and isn't in the spread.", "200 °C": {"log10_of_the_rate_per_s": {"ωB97M-V": -19.5, "PBE0-D3(BJ)": -18.7, "r²SCAN-D4": -17.5, "ωB97M(2)": -20.2, "CCSD(T)": -20.8}, "spread_across_methods_in_powers_of_ten": 3.3, "in_ωB97M-V": {"set_by": "the saddle", "ΔH_kJ_per_mol": 292, "log10_of_the_prefactor_of_exp(−ΔH/RT)_per_s": 12.7}}, "300 °C": {"log10_of_the_rate_per_s": {"ωB97M-V": -13.8, "PBE0-D3(BJ)": -13.1, "r²SCAN-D4": -12.2, "ωB97M(2)": -14.4, "CCSD(T)": -14.9}, "spread_across_methods_in_powers_of_ten": 2.7, "in_ωB97M-V": {"set_by": "the saddle", "ΔH_kJ_per_mol": 291, "log10_of_the_prefactor_of_exp(−ΔH/RT)_per_s": 12.8}}, "400 °C": {"log10_of_the_rate_per_s": {"ωB97M-V": -9.7, "PBE0-D3(BJ)": -9.2, "r²SCAN-D4": -8.4, "ωB97M(2)": -10.3, "CCSD(T)": -10.7}, "spread_across_methods_in_powers_of_ten": 2.3, "in_ωB97M-V": {"set_by": "the saddle", "ΔH_kJ_per_mol": 291, "log10_of_the_prefactor_of_exp(−ΔH/RT)_per_s": 12.9}}}, "species": [{"species": "SiF3(NEtMe)", "name": "(ethylmethylamino)trifluorosilane", "formula": "C3H8F3NSi", "spin": "singlet", "starts_relaxed": {"by the learned potential": 24, "by DFT, until clearly higher": 3}, "in_PBE0-D3(BJ)": {"bonds_to_the_centre": [{"ligand": "F", "count": 3, "distances_Å": {"Si–F": 1.577}, "bond_order": 0.68, "relaxed_force_constant_N_per_m": 570, "ligand's_intrinsic_charge_e": -0.55}, {"ligand": "NEtMe", "count": 1, "distances_Å": {"Si–N": 1.672}, "bond_order": 0.89, "relaxed_force_constant_N_per_m": 524, "ligand's_intrinsic_charge_e": -0.32}], "angles_degrees": {"F–Si–F": [105, 110], "F–Si–N": [110, 116]}, "centre's_charge_e": {"intrinsic": 1.98, "Bader": 3.29}, "dipole_moment_D": 3.0, "highest_filled_level_eV": -7.25, "orbital_gap_eV": 6.96, "zero_point_energy_kJ_per_mol": 318.1, "entropy_at_298_K_J_per_mol_K": 412, "strongest_harmonic_infrared_bands_[cm⁻¹,km/mol]": [[863, 96], [949, 160], [984, 176], [1065, 139], [1227, 94]], "atoms_Å": "Si 0.000 0.000 0.000; F 0.992 0.859 0.875; F -0.282 0.741 -1.363; F 0.813 -1.300 -0.388; C -1.558 -1.944 2.662; C -1.452 -0.482 2.263; N -1.431 -0.254 0.825; C -2.681 -0.505 0.137; H -2.474 -2.400 2.283; H -1.566 -2.040 3.749; H -0.711 -2.514 2.275; H -2.294 0.082 2.683; H -0.548 -0.047 2.695; H -2.969 -1.561 0.158; H -3.485 0.076 0.602; H -2.610 -0.196 -0.905"}}, {"species": "SiHF3", "name": "trifluorosilane", "formula": "HF3Si", "spin": "singlet", "starts_relaxed": {"by the learned potential": 16, "by DFT, until clearly higher": 3}, "in_PBE0-D3(BJ)": {"bonds_to_the_centre": [{"ligand": "H", "count": 1, "distances_Å": {"Si–H": 1.46}, "bond_order": 0.88, "relaxed_force_constant_N_per_m": 318, "ligand's_intrinsic_charge_e": -0.18}, {"ligand": "F", "count": 3, "distances_Å": {"Si–F": 1.573}, "bond_order": 0.69, "relaxed_force_constant_N_per_m": 591, "ligand's_intrinsic_charge_e": -0.55}], "angles_degrees": {"F–Si–F": [108], "F–Si–H": [111]}, "centre's_charge_e": {"intrinsic": 1.83, "Bader": 3.2}, "dipole_moment_D": 1.34, "highest_filled_level_eV": -11.26, "orbital_gap_eV": 11.25, "zero_point_energy_kJ_per_mol": 47.0, "entropy_at_298_K_J_per_mol_K": 278, "strongest_harmonic_infrared_bands_[cm⁻¹,km/mol]": [[414, 66], [828, 40], [849, 79], [992, 492], [2356, 57]], "atoms_Å": "Si 0.000 0.000 0.000; H 1.068 -0.788 -0.609; F 0.428 1.508 0.130; F -0.339 -0.542 1.437; F -1.306 -0.068 -0.873"}}, {"species": "MeN=CHMe", "name": "N-methylethanimine", "formula": "C3H7N", "smiles": "CC=NC", "spin": "singlet"}], "run_times": ["search over shapes, conformers and spins, with the learned potential OrbMol-v2, 3 runs (5 to 16 atoms): 10 to 35 s each on 4 vCPUs (AMD EPYC).", "PBE0-D3(BJ) relaxations and vibrations, in the DFT code (16 atoms): 92 s on 8 vCPUs (AMD EPYC).", "single points in four functionals, with PBE0's charges and bond orders, in the DFT code, 2 runs (16 atoms): 82 to 89 s each on 8 vCPUs (AMD EPYC).", "PBE0-D3(BJ) relaxations and vibrations, in the DFT code, 2 runs (5 to 11 atoms): 15 to 36 s each on 4 vCPUs (AMD EPYC).", "single points in four functionals, with PBE0's charges and bond orders, in the DFT code, 2 runs (5 to 11 atoms): 15 to 34 s each on 4 vCPUs (AMD EPYC).", "CCSD(T) in a triple-zeta basis, and MP2 in a quadruple-zeta one, in the DFT code, 2 runs (16 atoms): 207 to 211 s each on 16 vCPUs (AMD EPYC).", "CCSD(T) in a triple-zeta basis, and MP2 in a quadruple-zeta one, in the DFT code (5 atoms): 9 s on 4 vCPUs (AMD EPYC).", "CCSD(T) in a triple-zeta basis, and MP2 in a quadruple-zeta one, in the DFT code (11 atoms): 12 s on 8 vCPUs (AMD EPYC).", "search for the saddle point, with the learned potential OrbMol-v2 (16 atoms): 203 s on 4 vCPUs (AMD EPYC).", "PBE0-D3(BJ) saddle search and vibrations, in the DFT code (16 atoms): 68 s on 8 vCPUs (AMD EPYC)."]}